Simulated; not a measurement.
{"formula": "Ca3Ir2Ga4", "space_group": "C2/m", "property": "Mössbauer parameters", "of": {"nucleus": "193Ir"}, "method": {"name": "r²SCAN", "program": "dft", "known_error": "These runs use's own PAW data, which differ from the ground state's."}, "notes": ["Spin–orbit coupling is left out, which can move the gradients at and beside Ir. In our tests it moved some heavy elements' by next to nothing, and Bi's in Bi₂Se₃ by over half."], "structure": {"cell": {"a": 10.639, "b": 4.316, "c": 8.528, "beta": 106.63}, "sites": [["Ca", "2a", 0, 0, 0], ["Ca", "4i", 0.3851, 0, 0.6223], ["Ir", "4i", 0.3016, 0, 0.2296], ["Ga", "4i", 0.101, 0, 0.6424], ["Ga", "4i", 0.2859, 0, 0.93]], "relaxed_in": "r²SCAN", "starting_structure": "a calculated one from the Alexandria database"}, "values": {"sites": {"Ir": {"isomer_shift_mm_per_s": 0.44, "quadrupole_splitting_mm_per_s": 2.52, "Vzz_1e21_V_per_m2": 16.3, "asymmetry": 0.05, "Vzz_axis": "at 81° to its shortest bond (to Ga)"}}}, "ground_state": {"method": "r²SCAN", "program": "dft", "energy_above_hull_meV_per_atom": 52, "magnetic_order": "none"}, "notes_on_the_results": {"notes": ["The parameters are for atoms at rest. Velocities are for the γ ray of 73 keV. The splitting has the sign of eQVzz, for the ground level's tabulated quadrupole moment Q of +751 mb (Stone, IAEA, INDC(NDS)-0833, 2021).", "By Löwdin's projections in the DFT code, Ir's d orbitals hold 8.15 electrons, and dxy + dx²−y² − (dxz + dyz)/2 − dz² is −0.13, with z along the axis of Vzz. These counts move charge from anions to cations, so they compare only between sites with like neighbours, and to about 0.03 electron. A positive imbalance makes Vzz more positive, but uneven p orbitals, which aren't counted, often outweigh it.", "The isomer shift is against Ir metal, from the density at the nucleus by a straight line that is fitted to the measured shifts of 7 sites. So few sites make the known error itself unsure, and five of them are complex ions, which we calculated in salts of our own choice."]}, "run_times": {"this_property": ["r²SCAN single point with electric field gradients (9 atoms, 2,304 k-points): 53 s on 16 vCPUs (Intel Xeon).", "r²SCAN single point with electric field gradients on a coarser k-mesh as a check (9 atoms, 960 k-points): 1.8 min on 4 vCPUs (Intel Xeon).", "r²SCAN single point (9 atoms, 480 k-points): 16 s on 16 vCPUs (AMD EPYC).", "Together these used 26 vCPU-minutes."]}}